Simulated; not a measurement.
{"formula": "Cs2RuF8", "space_group": "C2/m", "property": "magnetic ground state among collinear orders", "method": {"name": "r²SCAN", "program": "dft", "known_error": "On insulators without a U in our tests, it told rightly whether a magnet has a net moment or is an antiferromagnet in 124 of 135, missed measured ordered moments by 0.4 μB on average, and gave an order to 9 of 22 that really have none. Its competing phases and elements may have used any of our builds. Put on one zero, their energies agreed within 0.13 meV per atom in nine of ten, but about one magnetic run in fifty ended in another state."}, "notes": ["The moments are spins alone, and a site's is that within a sphere whose radius is about 0.4 of its atom's shortest bond. That holds only a third to three quarters of a 4d or 5d ion's spin.", "A label such as F1 counts that element's sites, in the structure's order."], "caution": "Some of these results are doubtful; see the notes after them.", "structure": {"cell": {"a": 11.414, "b": 8.247, "c": 5.323, "beta": 104.91}, "sites": [["Cs", "4i", 0.3263, 0, 0.7756], ["Ru", "2a", 0, 0, 0], ["F", "4i", 0.0894, 0, 0.3465], ["F", "4i", 0.435, 0, 0.3374], ["F", "8j", 0.1036, 0.1604, 0.9319]], "relaxed_in": "r²SCAN", "starting_structure": "a calculated one from the Alexandria database"}, "values": {"magnetic_order": "ferromagnetic", "kind_of_order_is_decided_in_this_method": false, "net_moment_μB_per_formula_unit": 4.0, "magnetisation_T": 0.19, "site_moments_μB": {"Ru": 1.62, "F1": 0.13, "F2": 0.48, "F3": 0.11}, "list_of_orders": [{"order": "spins opposed in all of the Ru–Ru pairs at 5.32 Å and none at 7.04 Å, with other directions of the spins on F (a net 1.0 μB per formula unit)", "energy_meV_per_magnetic_atom": -0.1}, {"order": "spins opposed in all of the Ru–Ru pairs at 5.32 Å and all at 7.04 Å, with other directions of the spins on F (a net 1.0 μB per formula unit)", "energy_meV_per_magnetic_atom": -0.1}, {"order": "parallel spins (a net 4.0 μB per formula unit)", "energy_meV_per_magnetic_atom": 0}, {"order": "spins opposed in none of the Ru–Ru pairs at 5.32 Å and all at 7.04 Å", "energy_meV_per_magnetic_atom": 0.2}]}, "ground_state": {"method": "r²SCAN", "program": "dft", "energy_above_hull_meV_per_atom": 47}, "notes_on_the_results": {"notes": ["By their coarse meshes of k-points, the list's energies can be several meV off.", "The lowest orders that were compared lie within 1 meV per magnetic atom of each other, so in this method the crystal would order only below about 10 K, if at all, unless other pairs of spins couple more strongly.", "The magnetic order is undecided, since the lowest states are too close to rank with confidence. One of them has a net moment of 1.0 μB per formula unit, and the values are for another.", "No state is clearly lower than this one, of those found from 22 collinear starts. The list's distances and energies, per Ru, are from rougher runs with fewer k-points, on one structure close to the final one. With the full k-points, the best other state lies 0.1 meV per Ru lower. That is so slight that parallel spins are shown by convention. In the list, each spin on F was started as it lies to its nearest metal spin in this state, unless it has other directions. With the full k-points, but no atom moved, the lowest start with other directions of those spins lies 0.1 meV per Ru below this state. The list leaves out further states, from +0.4 up.", "Without a U, the gap in r²SCAN of a compound with moments on an open d shell can be several times too narrow.", "The ground state leaves out spin–orbit coupling, which is strong on Ru, and can change or remove the moments, and with them the order and any gap."]}}